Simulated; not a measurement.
{"formula": "Tl3Nd2PmSe6", "space_group": "C2/m", "property": "band gap", "method": {"name": "HSE06, without phonons or spin–orbit coupling, but for the values that name the coupling", "program": "our DFT code", "known_error": "In our tests on six semiconductors with 4f electrons in the core, HSE06's gap was narrower than the measured one, mostly an edge of absorption, by 0.35 eV on average and by up to 0.6."}, "notes": ["HSE06's band edges were sought on its k-mesh, at points where the ground state's bands lie at or near their edges, and where its own levels pointed to a narrower gap. So a place that symmetry doesn't fix is usually taken from those bands, and is only rough.", "Real 4f levels can lie within the gap, and absorb light below it.", "Coordinates of k are in the reciprocal axes of the conventional cell.", "The remaining notes are on the crystal's structure and ground state.", "Nd and Pm are calculated as trivalent, with their 4f electrons held in the core, so those moments and levels are left out. Their PAW files are pslibrary's, regenerated with an added f projector that was set by agreement with VASP.", "The ground state's values with spin–orbit coupling are our DFT code's without it, plus the changes that VASP finds in r²SCAN, since our DFT code can't add it with our PAW files that hold 4f electrons in the core."], "values": {"band_gap_eV": 1.65, "gap_type": "indirect", "valence_top_at": "zone-boundary point k = (0, 0, 0.5)", "conduction_bottom_at": "zone-boundary point k = (0.5, 0.5, −0.5)", "least_direct_gap_eV": 2.39, "least_direct_gap_at": "near k = (0, 0.11, 0.5)", "band_gap_with_spin_orbit_eV": 1.62, "least_direct_gap_with_spin_orbit_eV": 2.21}, "structure": {"cell": {"a": 7.39, "b": 12.8, "c": 8.055, "beta": 107.81}, "sites": [["Tl", "2a", 0, 0, 0], ["Tl", "4g", 0, 0.333, 0], ["Nd", "4h", 0, 0.1666, 0.5], ["Pm", "2d", 0, 0.5, 0.5], ["Se", "4i", 0.2396, 0, 0.7134], ["Se", "8j", 0.2368, 0.3342, 0.7129]], "relaxed_in": "r²SCAN+rVV10", "starting_structure": "a calculated one from the Alexandria database"}, "ground_state": {"method": "r²SCAN+rVV10", "program": "our DFT code", "energy_above_hull_meV_per_atom": 0, "band_gap_eV": 1.34, "band_gap_with_spin_orbit_eV": 1.3, "magnetic_order_without_4f_moments": "none"}, "notes_on_the_results": {"notes": ["The gap with spin–orbit coupling is HSE06's, less the 0.03 eV that the coupling takes from the gap in VASP's r²SCAN on this structure. That is only an estimate. The least direct gap with it is estimated in the same way. The coupling can't be added in our DFT code, since our PAW files with 4f electrons in the core are only scalar-relativistic."]}, "run_times": {"this_property": ["Our DFT code, HSE06 single point with band energies (12 atoms, 45 k-points, bands at 8 k-points): 9.6 min on 16 vCPUs (Intel Xeon)."]}}